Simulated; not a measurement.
{"formula": "Ag2TeSe2S", "space_group": "Cc", "property": "band gap under pressure", "method": {"name": "r²SCAN+rVV10, from cells of slightly less and more volume with the shape and atoms relaxed, at 0 K", "program": "dft", "known_error": "In our tests of r²SCAN on nine mostly stiff crystals without moments, the gap's dE/d ln V was on average 1.0 eV from the measured one and its dE/dP 7 meV per GPa, though a soft crystal's error per GPa can be many times that."}, "notes": ["The slopes leave out spin–orbit coupling, which can change them.", "The remaining notes are on the crystal's structure and ground state.", "r²SCAN+rVV10 puts Cu's and Ag's filled d levels too high, so such a compound's gap is typically 0.6 to 1.1 eV too narrow, and can close."], "caution": "Some of these results are doubtful; see the notes after them.", "values": {"gap_slope_with_pressure_meV_per_GPa": -684, "gap_slope_with_log_volume_eV": 11.1, "least_direct_gap_slope_with_log_volume_eV": null, "hydrostatic_bulk_modulus_GPa": 16.2}, "structure": {"cell": {"a": 6.878, "b": 11.941, "c": 7.111, "beta": 109.35}, "sites": [["Ag", "4a", -0.0087, 0.0714, -0.014], ["Ag", "4a", 0, 0.2633, 0.5], ["Te", "4a", -0.0012, 0.4154, 1.0071], ["Se", "4a", 0.2067, 0.244, 0.1808], ["Se", "4a", 0.2404, 0.102, 0.7061], ["S", "4a", 0.2353, 0.4462, 0.7063]], "relaxed_in": "r²SCAN+rVV10", "starting_structure": "a calculated one from the Open Quantum Materials Database"}, "ground_state": {"method": "r²SCAN+rVV10", "program": "dft", "energy_above_hull_meV_per_atom": 15, "band_gap_eV": 0.55, "band_gap_with_spin_orbit_eV": 0.46, "magnetic_order": "none"}, "notes_on_the_results": {"notes": ["With 2% less and more volume (steps of 0.02 in ln V), and the shape and atoms relaxed, the pressure changes by +0.41 and −0.24 GPa, which is a bulk modulus of 16.2 GPa. Each 1% of volume changes a by 0.32%, b by −0.04% and c by 0.81%, and the angles too.", "The r²SCAN+rVV10 gap changes by −224 meV when squeezed and by +220 meV when stretched, so dE/d ln V is 11.10 eV and dE/dP is −683.6 meV per GPa.", "The least direct gap changes by −241 meV when squeezed and by +207 meV when stretched. Those make no single slope. The squeezed side alone gives a dE/d ln V of 12.03 eV and the stretched side 10.37, and neither counts as a result.", "The remaining notes are on the crystal's structure and ground state.", "The crystal's relaxation moved far from the starting structure.", "Another structure of this formula, one from OQMD in space group Cc too but with its atoms arranged differently, lies 12 meV per atom below the crystal."]}, "run_times": {"this_property": ["r²SCAN+rVV10 relaxation in a fixed cell, 9 runs (12 atoms, 160 k-points): from 30 s (3 steps) to 2.2 min (6 steps) on 16 vCPUs, summing to 8.2 min.", "r²SCAN+rVV10 single point with band energies, 3 runs (12 atoms): from 15 s to 17 s (both of those: 100 k-points, bands at 47 k-points) on 16 vCPUs, summing to 48 s.", "Together these used 2.4 vCPU-hours."]}}